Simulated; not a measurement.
{"formula": "Au2Ga2Sn", "space_group": "P6_3/mmc", "property": "orbital make-up of the electronic states", "method": {"name": "r²SCAN, with Löwdin's projections of the states", "program": "our DFT code", "known_error": "In our tests on 61 crystals, our DFT code and VASP agreed within 0.05 eV on a centre and 1 point on a share nine times in ten, but another choice of orbitals often changes a share by 10 to 60% of itself, and typically moves a centre by 0.1 eV, or by 0.3 for an early metal's d and 0.7 for a metal's p."}, "notes": ["Our DFT code projects the states on free atoms' orbitals, made orthogonal by Löwdin's method, and our own script averages over energy, so counts and shares are approximate.", "A shell's centre is the mean energy of the middle 80% of its filled states, over all its element's atoms, and its marks are the means around their 10% and 90% points. Its count includes its share of the bonds, so a formally empty shell has one too.", "Energies are from the Fermi level, and states are counted down to −12 eV, or −17 for Ga 4s, Ga 4p, Sn 5s and Sn 5p. A shell may have gaps between its marks, so its centre is a mean and needn't be a level. Weight in a distant band can pull a mark far out, and the centre too.", "Densities of states are of both spins, and are converged to about 5%, except beside narrow peaks and in dips. Those at the Fermi level are averaged over about 0.1 eV, so beside a steep edge they take in its tail.", "The rest of the states lies in shells that aren't named, such as most elements' outer s, or in no orbital, as between the atoms. Most metals' empty p shells aren't projected on, so their neighbours' counts and shares take in part of that weight.", "These states are calculated without spin–orbit coupling, which would split Au 5d and Sn 5p."], "values": {"filled_shells": {"Au 5d": {"electrons_per_atom": 9.5, "centre_eV": -5.58, "lower_mark_eV": -6.9, "upper_mark_eV": -4.2}, "Ga 4s": {"electrons_per_atom": 1.3, "centre_eV": -6.35, "lower_mark_eV": -9.6, "upper_mark_eV": -1.4}, "Ga 4p": {"electrons_per_atom": 2.0, "centre_eV": -4.02, "lower_mark_eV": -8.6, "upper_mark_eV": -0.7}, "Sn 5s": {"electrons_per_atom": 1.6, "centre_eV": -7.19, "lower_mark_eV": -10.1, "upper_mark_eV": -2.0}, "Sn 5p": {"electrons_per_atom": 2.6, "centre_eV": -3.63, "lower_mark_eV": -7.5, "upper_mark_eV": -0.7}}, "states_at_the_fermi_level_per_eV_per_atom": 0.31, "mean_states_per_eV_per_atom_in_ranges_from_the_fermi_level": {"−1.5 to 0 eV": 0.34, "−0.3 to 0 eV": 0.29, "0 to 0.3 eV": 0.33, "0 to 1.5 eV": 0.32}, "shares_at_the_fermi_level_percent": {"Ga 4p": 35, "Sn 5p": 21, "Ga 4s": 15, "Au 5d": 12, "Sn 5s": 6, "the rest": 10}, "states_at_the_fermi_level_per_eV_per_atom_of_its_element": {"Au 5d": 0.098, "Ga 4s": 0.12, "Ga 4p": 0.28, "Sn 5s": 0.091, "Sn 5p": 0.33}}, "structure": {"cell": {"a": 4.28, "c": 12.853}, "sites": [["Au", "4f", "1/3", "2/3", 0.1368], ["Ga", "4f", "1/3", "2/3", 0.5652], ["Sn", "2b", 0, 0, 0.25]], "relaxed_in": "r²SCAN", "starting_structure": "a calculated one, made by putting other elements into a structure from the Materials Project or the Crystallography Open Database and relaxing it with the learned potential PET-OMat"}, "ground_state": {"method": "r²SCAN", "program": "our DFT code", "energy_above_hull_meV_per_atom": 0, "magnetic_order": "none"}, "notes_on_the_results": {"notes": ["Within 1.5 eV of the Fermi level the density of states, per eV and atom and averaged over about 0.1 eV, is highest (0.42) at −1.15 eV. Within 1.5 eV of the Fermi level it is lowest (0.27) at +0.90 eV."]}, "run_times": {"this_property": ["Our DFT code, r²SCAN single point with density of states (10 atoms, 300 k-points, 1,620-point k-mesh for the density of states): 13 s on 16 vCPUs (AMD EPYC)."]}}